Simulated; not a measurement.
{"formula": "VS2", "space_group": "P6_3/mmc", "property": "surface energy and band edges", "of": {"face": "(0 0 0 1)", "termination": "S, with V at 1.48 Å beneath it as cut"}, "method": {"name": "r²SCAN+rVV10 on a slab, with HSE06 for the band edges that are marked so", "program": "dft", "known_error": "Magnets with a gap are untested, and on ten faces of other crystals ionisation energies were on average 0.8 eV too low in r²SCAN and 0.4 eV off in HSE06, and up to 1.7 and 1.1 too low."}, "notes": ["Those differ slightly, which adds to the error of any difference between the runs, and can by itself fail a check.", "The slab was started in the crystal's magnetic order, and no other was tried at the face.", "Layers, chains or molecules can stay where the learned potential left them, with forces under the limit, so the outer atoms' moves are unsure.", "The moments are sizes, for each element's outermost atoms, however deep those lie. Each is within a sphere whose radius is about 0.4 of its atom's shortest bond, so a change in that bond at the face changes the value by that alone.", "The cut breaks no bond between nearest neighbours.", "The slab's atoms weren't shaken in DFT, so any distortion that orders the orbitals at the face may have been missed. In our tests with a U on six faces whose ions have a choice of orbitals, shaking lowered two surface energies, by 12 and 23%.", "The slab is bare and stoichiometric. A learned potential (PET-OMat) chose its cut and starting positions, from which r²SCAN+rVV10 relaxed it, with its middle held. A reconstruction may have been missed.", "The remaining notes are on the crystal's structure and ground state.", "r²SCAN+rVV10 can choose the wrong magnetic order, or give one to a crystal that really has none."], "caution": "The crystal's structure or ground state is in some doubt; see the notes after the results.", "values": {"surface_energy_J_per_m2": 0.19, "cleavage_energy_meV_per_A2": 23.1, "ionisation_energy_eV": 6.0, "electron_affinity_eV": 5.87, "ionisation_energy_hse06_eV": 6.45, "electron_affinity_hse06_eV": 5.75, "gap_at_face_eV": 0.12, "tensile_surface_stress_averaged_over_directions_N_per_m": 0.0, "outer_atoms_move_out_from_slab_middle_A": {"S": 0.0}, "moment_within_spheres_of_topmost_atoms_μB": {"V": 0.92}, "their_moment_within_spheres_in_the_crystal_μB": {"V": 0.92}}, "structure": {"cell": {"a": 3.174, "c": 12.196}, "sites": [["V", "2c", "1/3", "2/3", 0.25], ["S", "4f", "1/3", "2/3", 0.6286]], "relaxed_in": "r²SCAN+rVV10", "starting_structure": "a calculated one from the Alexandria database", "slab": {"atoms": 12, "thickness_A": 24.4, "surface_cell": {"a": 3.17, "b": 3.17, "gamma": 120.0}}}, "ground_state": {"method": "r²SCAN+rVV10", "program": "dft", "energy_above_hull_meV_per_atom": 14, "magnetic_order": "antiferromagnetic"}, "notes_on_the_results": {"notes": ["The remaining notes are on the crystal's structure and ground state.", "Calculated moments can open a gap as narrow as this crystal's in one that is really a metal, as r²SCAN's do in TaSe₂, though a real gap may also be wider."]}, "run_times": {"this_property": ["The learned potential PET-OMat, first guess at the structure, which DFT may not use (6 atoms): 14 s on 4 vCPUs (Intel Xeon).", "The learned potential PET-OMat, screening and relaxations of candidate slabs (at most 96 atoms, 14 faces): 1.8 min on 16 vCPUs (Intel Xeon).", "r²SCAN+rVV10 relaxation in a fixed cell (6 atoms, 49 k-points, spin-polarised, cell with vacuum, 2 steps): 9 s on 4 vCPUs (Intel Xeon).", "r²SCAN+rVV10 relaxation in a fixed cell (12 atoms, 49 k-points, spin-polarised, cell with vacuum, 2 steps): 6 s on 16 vCPUs (Intel Xeon).", "r²SCAN+rVV10 single point, 4 runs (spin-polarised): from 8 s (6 atoms, 243 k-points) to 17 s (12 atoms, 81 k-points, cell with vacuum) on 4 vCPUs (Intel Xeon), summing to 43 s.", "r²SCAN+rVV10 single point with band energies (12 atoms, 81 k-points, bands at 19 k-points, spin-polarised, cell with vacuum): 12 s on 16 vCPUs (Intel Xeon).", "r²SCAN+rVV10 single point with band energies, 2 runs (6 atoms, bands at 1 k-point, spin-polarised): 7 s (98 k-points) and 9 s (243 k-points) on 4 vCPUs (Intel Xeon).", "HSE06 single point with band energies, 2 runs (6 atoms, 98 k-points, bands at 3 k-points, spin-polarised): 17 to 22 s each on 16 vCPUs (AMD EPYC).", "PBEsol+U single point, 4 runs (6 atoms, 50 k-points, spin-polarised): 6 to 10 s each on 4 vCPUs (AMD EPYC), summing to 32 s.", "PBEsol+U search for the lowest filling of the orbitals (6 atoms, 50 k-points, spin-polarised, light settings): 6 s on 4 vCPUs (AMD EPYC).", "HSE06 single point with band energies (6 atoms, 98 k-points, bands at 3 k-points, spin-polarised): 48 s on 16 vCPUs (AMD EPYC).", "HSE06 single point (6 atoms, 36 k-points, spin-polarised, cell with vacuum): 12 s on 16 vCPUs (AMD EPYC).", "Together these used 69 vCPU-minutes."]}}